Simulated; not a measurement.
{"what": "One Ar atom of 75 eV hits amorphous SiO₂ with 1.4 free OH per nm², along the normal, as an ion from a plasma would", "aimed_at": "a point 0.1 Å from the highest Si atom", "series": "Other records change one of the energy, the projectile, the angle, the aim and the surface.", "method": "Born–Oppenheimer dynamics on r²SCAN forces from plane-wave PAW DFT in VASP, at a cutoff of 400 eV, with the PAW files O_GW_new, Si_GW, H_GW and Ar_GW, the Γ point, Gaussian smearing of 0.08 eV and no dipole correction. Our script moved the atoms by velocity Verlet, with a varying time step. The slab was relaxed in r²SCAN, to forces of 0.12 eV/Å, and starts at rest, with no thermal or zero-point motion. The Ar arrives as a neutral atom with 75 eV far from the surface, and stands for an ion that has been neutralised on its way in. The atoms at the slab's back are on weak springs, with friction and a mass of at least 16 daltons, so that they take up the shock as a deep solid would. Atoms over 6.8 Å to the side of the first contact have a weaker friction, which takes up what would have spread sideways, unless the projectile has touched them or they're off their sites. Spin-polarised states are tried as atoms come loose. They're also tried every 70 steps while a bond is broken. From 65 fs on, up to 32 more trials come every four steps while a recoil of B, C, N, O, S, Se, Mo or W that has been torn from its bonds has no moment, or has come back with a high spin (when a lower one is tried), and up to 20 of them every ten steps while a bond is broken and there's no spin. A torn recoil counts as loose. If a trial's state is lower, and the atom or group that gains the moment is loose, that gets the difference back as motion, having been pulled back by too high a state. Otherwise the difference is lost. Whatever comes clear of the slab is taken out of the cell, and its energy is corrected for the rest of its way by calculating it and the slab apart. The run ends 60 fs after the last atom had 1 eV or was on its way out, or at a limit of time or steps. It goes on for up to 510 fs after the hardest collision while a halogen, or a projectile heavier than He, is driven in and most of the energy is potential, since it may then rebound. If a bond has changed, an atom other than H is over 2 Å from its place, or the slab has gained or lost an atom, it's then relaxed with its back held, which is a sudden quench.", "surface": "The slab was cut from a glass that the learned potential PET-MAD-S 1.6 quenched from the melt, and that r²SCAN+rVV10 relaxed to zero stress. Its lower part is held, and the cut bonds there are capped with H or OH. That potential chose which silanols to condense, and annealed the top, and r²SCAN+rVV10 then chose among several forms. This is one patch of 1.5 nm² of one glass, whose sites differ from each other and from other patches'. It has strained small rings, and hollows about 5 Å deep. Its two silanols are a vicinal pair, with no hydrogen bond. One top Si is strongly flattened, and may be unusually reactive. For this impact it was repeated sideways, to 2 times the area. The cell is Si₅₈O₁₁₆H₁₆, over 290 Å², and 10.0 Å thick. Here only 38 atoms count as its back, and the rest are free.", "known_errors": "This is one trajectory, and no yield or mean. The first collision changes smoothly with the aim and the energy, but what leaves and what damage stays can change wholly with a shift of a few tenths of an Å, as a real surface's vibrations would bring. The surface is undamaged, where one under a plasma is soon disordered. The electrons stay in their ground state, so an ion's neutralisation energy and any heating of the electrons are left out. Along the part of its path that lies no more than 1 Å outside the slab, Lindhard and Scharff's formula puts the projectile's loss to them at 0.8 eV (1% of its energy), which is only a rough guide for so slow an atom, and ignores the slab's gap, which should lessen it. The usual cells' sizes and frictions were tested with the learned potential NEP89 and a ZBL repulsion, on 780 impacts of Ar at 25 to 75 eV on 13 surfaces, against cells of about 800 to 1,500 atoms, which for the amorphous ones were wider but no deeper. The projectile's fate was the same in 97%, and the energy that it kept differed by a mean 0.4% of the impact's. Where either cell lost an atom off its top, both lost as many in about 70%. The counts of broken bonds differed by 28% of their mean. This sort of impact hasn't been checked against measurements.", "depths": "Depths count down from the host's top, which is the highest atom of its own elements in the slab at rest, outside any loose molecule, and are negative above that. Bonds are judged by distance.", "first_atoms_near_the_line_of_flight_in_r²SCAN": [{"atom": "O", "depth_Å": 0.0, "off_the_line_by_Å": 1.28, "bonded_to": "1 Si and 1 H", "its_shortest_bond_Å": 0.97, "Bader_charge_e": -1.51}, {"atom": "H", "depth_Å": -0.15, "off_the_line_by_Å": 1.96, "bonded_to": "1 O", "its_shortest_bond_Å": 0.97, "Bader_charge_e": 0.72}, {"atom": "Si", "depth_Å": 0.97, "off_the_line_by_Å": 0.1, "bonded_to": "4 O", "its_shortest_bond_Å": 1.62, "Bader_charge_e": 3.21}, {"atom": "O", "depth_Å": 0.55, "off_the_line_by_Å": 1.53, "bonded_to": "2 Si", "its_shortest_bond_Å": 1.66, "Bader_charge_e": -1.6}], "outcome_in_r²SCAN": "The Ar is reflected, and keeps 2.03 eV (2.7% of its energy). Knocked out through the back: O. The impact reaches the slab's back, so the slab wasn't relaxed.", "the_trajectory_in_r²SCAN": {"fs": 368, "steps": 309, "the_projectile's_greatest_depth_Å": 0.08, "its_closest_approaches_Å": {"H": 2.14, "O": 1.62, "Si": 1.27}, "falls_to_a_lower_electronic_state": ["0.40 eV at 28 fs, of which 0.27 went back into motion", "0.22 eV at 75 fs, of which 0.22 went back into motion"], "what_came_clear": [{"what": "O", "through": "the back", "clear_after_fs": 93, "from_depths_Å": [2.6], "kinetic_energy_far_away_eV": 10.62, "degrees_from_the_normal": 4, "cost_of_the_rest_of_its_way_when_taken_out_eV": 0.01}, {"what": "Ar", "through": "the top", "clear_after_fs": 107, "kinetic_energy_far_away_eV": 2.03, "degrees_from_the_normal": 48, "turned_by_degrees": 132, "cost_of_the_rest_of_its_way_when_taken_out_eV": 0.02}], "greatest_kinetic_energy_of_one_of_the_slab's_atoms_eV": {"O": {"in_the_trajectory": 24.44, "from_a_head-on_collision_of_two_free_atoms": 61.26}, "Si": {"in_the_trajectory": 27.55, "from_a_head-on_collision_of_two_free_atoms": 72.72}, "H": {"in_the_trajectory": 1.37, "from_a_head-on_collision_of_two_free_atoms": 7.2, "note": "This leaves out the H atoms at the slab's back, which were given a mass of 16 daltons."}}, "where_the_energy_is_at_the_end_eV": {"the_motion_of_all_that_left": 12.65, "the_motion_of_all_that_stayed": 12.95, "potential_energy": 25.1, "taken_up_by_friction": 24.79, "lost_in_changes_of_electronic_state": 0.19, "lost_by_the_total's_error": -0.69}, "some_steps": {"columns": ["fs", "the projectile's depth, Å", "its kinetic energy, eV", "its nearest atom, Å", "the slab's kinetic energy, eV", "the potential energy, eV"], "rows": [[0.7, -3.07, 75.01, "O 3.33", 0.0, -0.02], [4.1, -2.42, 74.85, "O 2.74", 0.0, 0.13], [7.5, -1.78, 73.5, "O 2.19", 0.02, 1.44], [11.0, -1.13, 67.12, "O 1.76", 0.52, 7.3], [14.8, -0.49, 48.89, "Si 1.49", 5.13, 20.81], [17.6, -0.14, 18.98, "Si 1.27", 20.1, 36.12], [24.2, 0.08, 2.26, "Si 1.87", 47.77, 24.71], [45.2, -0.15, 1.92, "O 2.36", 46.22, 26.47], [64.9, -0.56, 2.05, "O 3.34", 39.64, 32.67], [85.0, -0.99, 2.05, "H 3.63", 28.69, 39.99], [104.9, -1.41, 2.05, "H 3.53", 19.95, 36.87], [145.8, null, null, null, 18.02, 36.01], [349.9, null, null, null, 13.1, 26.32]]}}, "the_hardest_collision": {"about": "The step with the greatest force on the projectile, before anything had left. Its potential energy counts from the slab at rest and the projectile far away, and is a single point in each method on r²SCAN's structures.", "fs": 17.6, "depth_Å": -0.14, "nearest_atom": "Si", "distance_Å": 1.27, "r²SCAN_force_eV_per_Å": 118.9, "the_projectile's_kinetic_energy_eV": 18.98, "potential_energy_eV": {"r²SCAN": 36.12, "r²SCAN+rVV10": 36.01, "PBEsol": 35.02, "RPBE": 36.66}, "the_methods'_spread": "1.64 eV, which is 2% of the impact's energy"}, "starting_structure": {"about": "36 atoms at and beneath the first contact, relaxed in r²SCAN. All places are in Cartesian Å, with x and y from the aim, and z from the host's top. The line of flight crosses x = y = 0 at z = -0.97.", "cell": [[11.864, 12.041, 0.0], [-12.232, 12.041, 0.0], [0.0, 0.0, 24.0]], "r²SCAN_gap_on_these_k-points_eV": 5.86, "atoms": ["H 0.15 -1.95 0.15", "O 0.62 -1.12 0.00", "O -4.28 0.32 -0.36", "H -4.22 1.28 -0.50", "O 0.68 1.37 -0.55", "O -3.68 -2.16 -0.64", "O -2.69 -4.56 -0.69", "O -1.71 -0.21 -0.81", "Si -0.09 -0.03 -0.97", "O 3.04 3.17 -1.00", "Si -3.26 -0.65 -1.16", "Si -3.99 -3.67 -1.21", "Si 1.74 2.24 -1.49", "O -1.26 5.05 -1.60", "Si 4.15 4.06 -1.87", "O 0.74 3.30 -2.20", "O 2.42 1.05 -2.39", "O 0.22 -0.27 -2.58", "O -1.36 -4.80 -2.70", "Si -0.22 4.47 -2.77", "O -3.43 -0.49 -2.79", "O -4.22 -3.36 -2.79", "Si 1.68 -0.12 -3.28", "O 2.29 -1.66 -3.39", "O 2.58 -4.38 -3.60", "Si -3.84 0.62 -3.90", "O -1.13 3.86 -3.97", "O -2.63 1.71 -3.98", "Si -1.08 -4.12 -4.14", "O 0.27 -3.23 -4.16", "Si 1.88 -3.02 -4.22", "O 4.42 0.78 -4.38", "Si -2.53 3.24 -4.48", "O -2.35 -3.16 -4.55", "O 1.80 0.52 -4.79", "Si 3.24 0.75 -5.52"]}, "run_times": ["r²SCAN relaxation in VASP, 2 runs (190 atoms): 3,736 to 6,048 s each on 32 vCPUs (Intel Xeon).", "single points of a free atom or molecule in VASP, in several spin states (r²SCAN), 2 runs (1 atoms): 32 to 85 s each on 16 vCPUs (AMD EPYC).", "a leg of a r²SCAN trajectory in VASP, 15 runs (191 atoms): 4,417 to 28,465 s each on 32 vCPUs (AMD EPYC, Intel Xeon).", "single points in VASP (r²SCAN, r²SCAN+rVV10, PBEsol, RPBE), 2 runs (190 to 191 atoms): 614 to 674 s each on 32 vCPUs (AMD EPYC).", "single points of a free atom or molecule in VASP, in several spin states (r²SCAN, r²SCAN+rVV10, PBEsol, RPBE) (1 atoms): 54 s on 16 vCPUs (AMD EPYC).", "r²SCAN single point in VASP, with Bader's charges by critic2 (190 atoms): 335 s on 32 vCPUs (AMD EPYC)."]}